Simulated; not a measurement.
{"title": "The binding of Al–Si pairs in Cu", "host": {"structure": "face-centred cubic", "space_group": "Fm-3m (225)", "sites_in_the_supercell": 108, "its_shortest_side_Å": 10.7}, "method": "Plane-wave PAW DFT in VASP 6.6.1, at 0 K and with no zero-point energy, in one periodic supercell of the ideal crystal. The learned potential PET-MAD proposed starts, and r²SCAN relaxed them. PBEsol and RPBE are single points on those structures, scaled to each one's own volume, and might themselves prefer others. All three share r²SCAN's corrections for a denser k-mesh and for elastic images. Relaxations were at a fixed lattice, at 420 eV on a 2×2×2 shifted mesh. The pairs' began shaken, and any symmetry that they nearly ended with was then made exact. The guests' values are from final single points at 500 eV, on a 4×4×4 shifted mesh, with Gaussian smearing of 0.2 eV extrapolated to none. The denser mesh is 6×6×6 shifted, with r²SCAN's density held, so VASP warns of its stress and forces, which aren't used. The potential relaxed 16 placings of the pair, and r²SCAN 3 of those: the nearest few, and the potential's lowest. So a lower form, or a bound one further apart, can have been missed. No run with a guest had spin.", "definitions": "A binding energy is the total energy of the two lone guests' cells, less that of the pair's cell and the perfect one, so it's positive where they attract. It's corrected for each cell's elastic energy with its periodic images, by point dipoles in an anisotropic continuum, from r²SCAN's stresses and stiffness in all three methods. Each guest is on the site that r²SCAN found lowest for it alone, of those listed as tried, and may shift in a pair. Only the lowest place of each sort is given, and another, such as a second kind of void, can lie within 0.03 eV. The host lacks only the atoms that the guests replace. No further vacancy, antisite or third guest takes part, and nothing precipitates, though any of those may lie far lower. Spins are collinear, with no spin–orbit coupling. A relaxation volume is that by which the free crystal would swell, and a moment is that in the atom's own sphere. A guest's neighbours are the host's atoms up to 0.35 Å beyond its nearest. A lone guest's offset of under 0.1 Å from its site may only be left from a shaken start.", "lab_check": "Pairs of two substitutional guests narrowly missed one of our marks against measurements. For five first-neighbour pairs of In in Cu and Ag, measured by perturbed angular correlation (tabulated by Baumvol et al., Phys. Rev. B 22, 5115), r²SCAN's mean error is 0.032 eV, or 29% of their mean binding, where the mark was 30%. But its mean error in their differences is 78% of the mean difference, where the mark was 70%. The sign is right in those five, and in five of six others of In in Ag (measured by Sternik and Królas). The sixth, In–Mn, attracts in the lab, while r²SCAN finds next to no binding. No other host, and no non-metal guest, was checked.", "known_errors": "The cell's size is probably the largest error. Going from 108 to 256 atoms moved r²SCAN's binding energy of the closest pair by 0.004 eV (2%) for Al–Al in Cu and 0.005 (10%) for Cu–Cu in Al, but by 0.08 (48%) for Ti–O in Al, whose greatest fell by 0.06 (60%). So one of under about 0.1 eV may be the cell's, even where the methods agree. Relaxing at the coarser settings can leave 0.02 eV, which is 20% of a weak binding of 0.1 eV. In five cases, denser meshes moved r²SCAN's by up to 0.024 eV (at most 14% of a case's largest), and the other two methods', with the shared correction, by up to 0.04 (at most 42%). In two, a higher cutoff with harder datasets moved them by up to 0.008 eV (5%). Those tests moved a lone guest's relaxation volume by up to 1.3 Å³ (20%). A harder search with the same potential, from another seed, found no lower pair in 6 of 6 cases. All these tests were in Al or Cu, but for one of the self-consistent mesh in Mo. Halving the smearing moves a binding energy by 0.005 eV on average (5% of a weak one), and by up to 0.025. No second code has repeated these values.", "host's_volume_per_atom_Å³": {"r²SCAN": 11.39, "PBEsol": 11.31, "RPBE": 12.41}, "lone_guests_in_r²SCAN": {"Al": {"site": "in place of Cu", "neighbours_Å": "12 Cu at 2.54", "off_its_site_Å": 0.0, "Bader_charge": 1.76, "relaxation_volume_Å³": 2.5, "principal_elastic_dipoles_eV": [2.5, 2.5, 2.5]}, "Si": {"site": "in place of Cu", "neighbours_Å": "12 Cu at 2.52", "off_its_site_Å": 0.0, "Bader_charge": 0.11, "principal_elastic_dipoles_eV": [0.8, 0.8, 0.8]}}, "pairs": [{"distance_Å": 2.7, "binding_energy_eV": {"r²SCAN": -0.162, "PBEsol": -0.169, "RPBE": -0.11}, "of_which_the_corrections_eV": {"for_images": 0.001, "to_the_densest_mesh": 0.062}, "r²SCAN": {"their_sites'_distance_Å": 2.53, "shared_neighbours": 4, "host's_largest_move_Å": 0.05, "Al": {"neighbours_Å": "1 Cu at 2.50, 4 Cu at 2.51, 4 Cu at 2.55, 2 Cu at 2.56", "off_its_site_Å": 0.08, "Bader_charge": 1.78}, "Si": {"neighbours_Å": "1 Cu at 2.45, 4 Cu at 2.48, 2 Cu at 2.53, 4 Cu at 2.55", "off_its_site_Å": 0.09, "Bader_charge": -0.05}}}, {"distance_Å": 3.61, "binding_energy_eV": {"r²SCAN": -0.019, "PBEsol": -0.02, "RPBE": 0.0}, "of_which_the_corrections_eV": {"for_images": 0.0, "to_the_densest_mesh": 0.047}, "r²SCAN": {"their_sites'_distance_Å": 3.57, "shared_neighbours": 4, "host's_largest_move_Å": 0.03, "Al": {"neighbours_Å": "4 Cu at 2.53, 4 Cu at 2.54, 4 Cu at 2.56", "off_its_site_Å": 0.02, "Bader_charge": 1.75}, "Si": {"neighbours_Å": "4 Cu at 2.51, 4 Cu at 2.52, 4 Cu at 2.53", "off_its_site_Å": 0.02, "Bader_charge": 0.11}}}, {"distance_Å": 4.4, "binding_energy_eV": {"r²SCAN": -0.002, "PBEsol": -0.006, "RPBE": 0.006}, "of_which_the_corrections_eV": {"for_images": 0.0, "to_the_densest_mesh": 0.039}, "r²SCAN": {"their_sites'_distance_Å": 4.37, "shared_neighbours": 2, "host's_largest_move_Å": 0.03, "Al": {"neighbours_Å": "1 Cu at 2.53, 6 Cu at 2.54, 5 Cu at 2.55", "off_its_site_Å": 0.01, "Bader_charge": 1.75}, "Si": {"neighbours_Å": "1 Cu at 2.50, 2 Cu at 2.51, 8 Cu at 2.52, 1 Cu at 2.54", "off_its_site_Å": 0.02, "Bader_charge": 0.1}}}], "greatest_binding_energy_of_these_eV": {"r²SCAN": -0.002, "PBEsol": -0.006, "RPBE": 0.006}, "the_methods'_agreement": {"the_closest_form": "repels in r²SCAN, PBEsol and RPBE", "each_method's_lowest_form": "is within 0.02 eV of no binding in r²SCAN, PBEsol and RPBE", "methods_that_prefer_another_form_than_r²SCAN's_by_over_0.02_eV": "none"}, "atoms_near_r²SCAN's_lowest_pair_Å": "Al 0.00 0.00 0.00; Si 1.81 1.81 -3.58; Cu 3.57 3.57 -3.57; Cu 1.80 3.58 -5.36; Cu 3.58 1.80 -5.36; Cu 0.02 3.58 -3.58; Cu 3.58 0.02 -3.58; Cu 1.80 3.58 -1.79; Cu 3.58 1.80 -1.79; Cu 1.81 0.01 -1.80; Cu 0.01 1.81 -1.80; Cu 1.80 0.01 -5.35; Cu 0.01 1.80 -5.35; Cu -1.79 -1.79 0.00; Cu 0.01 0.01 -3.58; Cu -1.79 0.01 -1.80; Cu 0.01 -1.79 -1.80; Cu -1.79 0.01 1.80; Cu 0.01 -1.79 1.80; Cu -1.78 1.81 0.00; Cu 1.81 -1.78 0.00; Cu 1.81 0.00 1.80; Cu 0.00 1.81 1.80; Cu 1.80 1.80 0.03", "doubts": ["Some of these results are doubtful; see the notes after them."], "notes_on_the_results": {"doubts": ["At 3.61 and 4.40 Å, the correction to the densest mesh is over half the size of r²SCAN's binding energy, and a denser one could change it again. The methods share that correction, so their agreement doesn't test it."]}, "run_times": ["a reference's energy against its size, by r²SCAN in VASP (1 atoms): 138 s on 32 vCPUs (AMD EPYC).", "a reference's energy against its size, by PBEsol in VASP (1 atoms): 50 s on 32 vCPUs (AMD EPYC).", "a reference's energy against its size, by RPBE in VASP (1 atoms): 55 s on 32 vCPUs (AMD EPYC).", "a relaxation by r²SCAN at the quick settings, in VASP, 6 runs (108 atoms): 539 to 1,922 s each on 32 vCPUs (AMD EPYC, Intel Xeon).", "the strained host, for its stiffness, by r²SCAN in VASP, 6 runs (1 atoms): 391 to 592 s each on 32 vCPUs (AMD EPYC).", "tests of the perfect cell for a distortion and a moment, by r²SCAN in VASP (108 atoms): 4,659 s on 32 vCPUs (AMD EPYC).", "a single point by r²SCAN at the final settings, and on a denser mesh with its density held, in VASP, 6 runs (108 atoms): 1,331 to 6,926 s each on 32 vCPUs (AMD EPYC, Intel Xeon).", "a search with the learned potential PET-MAD, 3 runs: 33 to 76 s each on 8 vCPUs (AMD EPYC, Intel Xeon).", "a single point by PBEsol at the final settings, in VASP, 6 runs (108 atoms): 366 to 2,293 s each on 32 vCPUs (AMD EPYC, Intel Xeon).", "a single point by RPBE at the final settings, in VASP, 6 runs (108 atoms): 449 to 2,662 s each on 32 vCPUs (AMD EPYC, Intel Xeon)."]}